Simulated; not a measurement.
{"formula": "CsSnSe2S", "space_group": "P-1", "property": "relaxed structure and formation energy", "method": {"name": "r²SCAN+rVV10", "program": "dft"}, "notes": ["A learned potential took the relaxation's first steps, and DFT finished it. No distortion of lower symmetry was looked for, except any that an order of spins or orbitals brings, so the crystal may be unstable against one.", "The values with spin–orbit coupling rest on a further run, with no atom moved. All the others leave it out.", "The hull is built from a list of measured and predicted phases of these elements, in the same method. Most of those were relaxed by a learned potential and then loosely by DFT, which in a few left the potential's cell as it was.", "A label such as Se1 counts that element's sites, in the structure's order.", "The formation energy is relative to bcc Cs, grey Sn, trigonal Se and orthorhombic S₈.", "Our list of phases has no other structure of this formula, so none was compared.", "The gap in r²SCAN+rVV10 is typically 20 to 30% too narrow, by our tests."], "values": {"formation_energy_eV_per_atom": -0.849, "energy_above_hull_meV_per_atom": 0, "cohesive_energy_eV_per_atom": 3.39, "band_gap_eV": 1.42, "gap_is_direct": false, "least_direct_gap_eV": 1.74, "density_g_per_cm3": 4.6, "volume_Å3_per_atom": 31.88, "magnetic_order": "none", "formation_energy_with_spin_orbit_eV_per_atom": -0.847, "band_gap_with_spin_orbit_eV": 1.41, "least_direct_gap_with_spin_orbit_eV": 1.73, "dimensions_of_bonding": 3, "is_polar": false, "nearest_neighbours_Å": {"Se–Se": 2.4, "Sn–S": 2.43, "Sn–Se": 2.54, "Cs–S": 3.53}, "neighbours": {"Cs": "3 S (2 at 3.53 and 1 at 3.84 Å) and 7 Se at 3.66 to 4.24 Å", "Sn": "2 S at 2.43 and 2.57 Å and 3 Se (1 at 2.54, 1 at 2.61 and 1 at 2.77 Å)", "Se1": "1 Se at 2.40 Å, 1 Sn at 2.61 Å (Se–Se–Sn 102°) and 4 Cs (3 at 3.66 to 3.77 and 1 at 4.24 Å)", "Se2": "2 Sn at 2.54 and 2.77 Å (87° apart) and 3 Cs (1 at 3.68, 1 at 3.83 and 1 at 4.24 Å)", "S": "2 Sn at 2.43 and 2.57 Å (93° apart) and 3 Cs (2 at 3.53 and 1 at 3.84 Å)"}, "shortest_distances_of_other_pairs_Å": {"Sn–Sn": 3.64}, "lowest_mixture_of_other_formulas": [{"formula": "CsSnSe3", "space_group": "P-1", "share_of_atoms": 0.5, "formation_energy_eV_per_atom": -0.817, "structure_is_from": "the Materials Project"}, {"formula": "CsSnSeS2", "space_group": "P-1", "share_of_atoms": 0.5, "formation_energy_eV_per_atom": -0.864, "structure_is_from": "OQMD"}], "energy_above_that_mixture_meV_per_atom": -8}, "structure": {"cell": {"a": 6.97, "b": 7.992, "c": 6.855, "alpha": 93.02, "beta": 108.53, "gamma": 115.47}, "sites": [["Cs", "2i", 0.2463, 0.3862, 0.1754], ["Sn", "2i", 0.2204, 0.9304, 0.5158], ["Se", "2i", 0.1838, 0.6141, 0.6274], ["Se", "2i", 0.3376, 0.9476, 0.1992], ["S", "2i", 0.215, 0.2054, 0.6781]], "relaxed_in": "r²SCAN+rVV10", "before_relaxation": {"source": "a calculated one, made by putting other elements into a structure from the Materials Project or the Crystallography Open Database and relaxing it with the learned potential PET-OMat", "space_group": "P-1", "cell": {"a": 7.051, "b": 7.978, "c": 8.059, "alpha": 104.83, "beta": 105.76, "gamma": 112.09}, "sites": [["Cs", "2i", 0.2439, 0.3669, 0.1754], ["Sn", "2i", 0.2148, 0.9299, 0.5053], ["Se", "2i", 0.189, 0.6353, 0.603], ["Se", "2i", 0.3392, 0.9258, 0.2337], ["S", "2i", 0.2094, 0.2207, 0.6941]]}}, "notes_on_the_results": {"notes": ["Through its 3 Se and 2 S, Sn shares edges with 2 Sn. That count leaves out Cs.", "No moments survive from a start with parallel spins.", "The band gap is indirect, from the zone-boundary point k = (0.5, 0, −0.5) to the zone-boundary point k = (0, 0, 0.5). The least direct gap lies at a point near k = (0.08, 0, −0.42). Here k is in the reciprocal axes of the conventional cell."], "on_the_method": {"known_error": "On compounds with a large volume per atom in our tests, it missed measured formation enthalpies by 0.06 eV per atom and volumes by 1.7% on average. Its competing phases and elements may have used any of our builds. Put on one zero, their energies agreed within 0.13 meV per atom in nine of ten, but about one magnetic run in fifty ended in another state."}}, "run_times": {"relaxation_and_ground_state": ["The learned potential PET-MAD, first guess at the structure, which DFT may not use (10 atoms): 18 s on 4 vCPUs (Intel Xeon).", "r²SCAN+rVV10 single point, 2 runs (10 atoms): 9 s (144 k-points) and 11 s (36 k-points, spin-polarised) on 16 vCPUs (Intel Xeon).", "r²SCAN+rVV10 single point (10 atoms, 3×3×3 k-mesh): 21 s on 4 vCPUs (Intel Xeon).", "r²SCAN+rVV10 relaxation, 2 runs (10 atoms, 36 k-points): 5 s (2 steps) and 24 s (10 steps) on 16 vCPUs (Intel Xeon).", "r²SCAN+rVV10 single point with band energies, 3 runs (10 atoms, 36 k-points): from 6 s (bands at 45 k-points) to 18 s (bands at 146 k-points) on 16 vCPUs (Intel Xeon), summing to 34 s.", "r²SCAN+rVV10+SOC single point with band energies (10 atoms, 3×3×3 k-mesh, bands at 15 k-points): 46 s on 16 vCPUs (Intel Xeon).", "Together these used 37 vCPU-minutes."]}}